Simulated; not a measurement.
{"formula": "Fe3TiO6", "space_group": "P1", "property": "phonon spectrum", "method": {"name": "harmonic phonons by finite displacements in r²SCAN+U", "program": "The DFT code for the forces and phonopy 4.13 for the interpolation, with our own scripts for the force constants and sums", "known_error": "In our tests of r²SCAN on magnetic insulators, mostly with a U, the highest optical frequency at Γ, without any longitudinal shift, was typically 1% from the measured one and at worst 35% (17 crystals), and the entropy, which lacks the spins' part, up to 22% too low (4)."}, "notes": ["The force constants are from frozen waves at 8 distinct wavevectors, on a superlattice that is at least 10 Å across.", "The LO–TO splitting is from Born charges and ε∞ found by perturbation theory with PBEsol+U, on the crystal as relaxed in PBEsol+U, with a U of 3.5 eV on Fe, so the longitudinal modes and the highest frequency are less sure than the rest.", "The optical frequencies at Γ are without the shift of the longitudinal modes.", "The sums over the modes are given whether or not the crystal survives to each temperature, and leave out anharmonicity, thermal expansion and the spins' part.", "The forces are those of its calculated ferrimagnetic order at 0 K.", "An instability between the calculated wavevectors could be missed, as could a weak one to a uniform strain.", "The Debye temperature is that of a Debye spectrum with the same mean frequency, and can lie far from the usual one, which rests on the sound waves.", "The dispersion's lines are in the reciprocal axes of the conventional cell, and run from Γ up to the wave that doubles the primitive cell. A point with * is interpolated, which is least sure for the lowest branches, and can make a real mode imaginary. At ζ = 0 the longitudinal modes have their shift for that direction.", "Wavevectors q are in the reciprocal axes of the conventional cell.", "The remaining notes are on the crystal's structure and ground state.", "In our tests on oxides, the gap in r²SCAN with a U missed measured ones by 0.5 eV on average, and was about as often too wide as too narrow.", "r²SCAN+U can choose the wrong magnetic order, or give one to a crystal that really has none.", "With a U, an order of the d orbitals can distort a crystal far more than it really does."], "caution": "Some of these results are doubtful; see the notes after them.", "structure": {"cell": {"a": 5.073, "b": 5.089, "c": 5.433, "alpha": 116.62, "beta": 90.93, "gamma": 119.75}, "sites": [["Fe", "1a", 0, 0, 0], ["Fe", "1a", 0.2185, 0.433, 0.6345], ["Fe", "1a", 0.7194, 0.4384, 0.1285], ["Ti", "1a", 0.5087, 0.0146, 0.5096], ["O", "1a", 0.1246, 0.5553, 0.3323], ["O", "1a", 0.3282, 0.2333, 0.8158], ["O", "1a", 0.4211, 0.215, 0.3218], ["O", "1a", 0.5992, 0.9127, 0.8181], ["O", "1a", 0.7941, 0.9155, 0.3329], ["O", "1a", 0.9122, 0.4987, 0.8107]], "relaxed_in": "r²SCAN+U (U = 2.5 eV on Fe and 1.4 eV on Ti)", "starting_structure": "a calculated one from the Materials Project"}, "values": {"has_imaginary_modes": false, "highest_frequency_cm-1": 711, "optical_frequencies_at_gamma_cm-1": [159, 199, 213, 218, 227, 238, 254, 274, 277, 286, 298, 322, 335, 380, 392, 401, 412, 430, 435, 445, 479, 513, 516, 582, 589, 619, 677], "highest_longitudinal_frequency_at_gamma_cm-1": 694, "frequencies_at_zone_boundary_cm-1": {"q = (0, 0, 1/2)": [109, 128, 136, 138, 159, 183, 230, 235, 244, 269, 273, 284, 316, 324, 338, 349, 377, 377, 387, 396, 428, 441, 474, 537, 541, 557, 564, 598, 652, 711], "q = (1/2, 0, 0)": [111, 123, 138, 147, 156, 170, 219, 243, 262, 268, 272, 288, 298, 316, 329, 345, 360, 389, 394, 407, 423, 451, 453, 486, 534, 541, 602, 627, 675, 684], "q = (0, 1/2, 0)": [112, 130, 151, 162, 174, 188, 203, 209, 240, 258, 262, 283, 300, 328, 339, 353, 371, 383, 397, 424, 439, 450, 479, 505, 535, 551, 565, 611, 642, 682], "q = (1/2, 0, 1/2)": [115, 134, 145, 153, 180, 182, 200, 213, 245, 260, 268, 286, 302, 323, 339, 354, 370, 374, 389, 418, 439, 446, 469, 512, 535, 543, 579, 621, 651, 681], "q = (1/2, 1/2, 1/2)": [116, 137, 148, 159, 172, 183, 190, 211, 239, 262, 267, 281, 314, 322, 336, 357, 370, 386, 388, 428, 445, 453, 463, 509, 535, 538, 560, 626, 650, 687], "q = (1/2, 1/2, 0)": [118, 122, 133, 145, 160, 169, 231, 258, 262, 264, 268, 287, 300, 309, 328, 338, 350, 391, 398, 418, 426, 437, 470, 478, 522, 554, 591, 628, 671, 688], "q = (0, 1/2, 1/2)": [120, 126, 132, 138, 159, 169, 235, 251, 255, 264, 276, 286, 295, 313, 327, 343, 359, 400, 401, 414, 429, 453, 460, 496, 526, 531, 605, 607, 652, 677]}, "dispersion_cm-1": {"(ζ, 0, 0)": {"ζ = 0": [0, 0, 0, 159, 199, 214, 218, 227, 238, 259, 274, 280, 296, 306, 325, 370, 380, 393, 412, 415, 430, 437, 474, 482, 516, 581, 587, 616, 660, 679], "ζ = 1/4*": [71, 75, 144, 157, 178, 182, 203, 224, 245, 265, 272, 280, 300, 317, 342, 359, 372, 385, 398, 410, 427, 436, 465, 488, 523, 562, 594, 626, 669, 680], "ζ = 1/2": [111, 123, 138, 147, 156, 170, 219, 243, 262, 268, 272, 288, 298, 316, 329, 345, 360, 389, 394, 407, 423, 451, 453, 486, 534, 541, 602, 627, 675, 684]}, "(0, ζ, 0)": {"ζ = 0": [0, 0, 0, 159, 201, 213, 218, 227, 239, 255, 274, 284, 297, 307, 323, 366, 382, 394, 412, 423, 434, 445, 469, 484, 513, 578, 587, 596, 640, 681], "ζ = 1/4*": [78, 93, 145, 152, 166, 194, 203, 219, 242, 258, 272, 287, 296, 318, 344, 361, 369, 386, 404, 413, 437, 451, 472, 489, 527, 565, 573, 606, 645, 683], "ζ = 1/2": [112, 130, 151, 162, 174, 188, 203, 209, 240, 258, 262, 283, 300, 328, 339, 353, 371, 383, 397, 424, 439, 450, 479, 505, 535, 551, 565, 611, 642, 682]}, "(0, 0, ζ)": {"ζ = 0": [0, 0, 0, 159, 200, 214, 218, 228, 238, 257, 277, 282, 298, 322, 334, 345, 385, 392, 404, 412, 430, 442, 464, 510, 513, 578, 585, 594, 644, 694], "ζ = 1/4*": [67, 74, 130, 166, 171, 184, 203, 229, 248, 261, 275, 301, 310, 320, 329, 352, 371, 388, 397, 407, 429, 443, 469, 520, 524, 572, 578, 594, 647, 703], "ζ = 1/2": [109, 128, 136, 138, 159, 183, 230, 235, 244, 269, 273, 284, 316, 324, 338, 349, 377, 377, 387, 396, 428, 441, 474, 537, 541, 557, 564, 598, 652, 711]}}, "density_of_states": {"bin_width_cm-1": 40, "percent_of_modes": [0, 1, 4, 9, 8, 6, 10, 8, 8, 9, 7, 7, 3, 6, 4, 3, 4, 3]}, "mean_frequency_cm-1": 357, "mean_frequency_by_element_cm-1": {"Fe": 228, "Ti": 307, "O": 430}, "debye_temperature_of_the_mean_frequency_K": 685, "widest_gap_cm-1": 0, "zero_point_energy_meV_per_atom": 66.4, "vibrational_free_energy_meV_per_atom": {"50 K": 66, "100 K": 65, "200 K": 58, "298 K": 44, "600 K": -37, "1000 K": -200}, "vibrational_entropy_J_per_K_mol_atoms": {"50 K": 0.6, "100 K": 3.3, "200 K": 10.8, "298 K": 17.7, "600 K": 32.7, "1000 K": 44.9}, "isochoric_heat_capacity_J_per_K_mol_atoms": {"50 K": 1.8, "100 K": 6.7, "200 K": 15.0, "298 K": 19.2, "600 K": 23.2, "1000 K": 24.3}, "isochoric_specific_heat_at_298_K_J_per_g_K": 0.617, "mean_on_site_force_constant_N_per_m": {"Fe": 209, "Ti": 326, "O": 193}, "rms_displacement_along_one_axis_at_298_K_Å": {"Fe": 0.07, "Ti": 0.065, "O": 0.073}, "rms_displacement_along_one_axis_at_0_K_Å": {"Fe": 0.04, "Ti": 0.039, "O": 0.054}, "rms_displacement_by_axis_at_298_K_Å": {"Fe": {"a": 0.067, "b": 0.069, "c": 0.072}, "Ti": {"a": 0.064, "b": 0.066, "c": 0.066}, "O": {"a": 0.071, "b": 0.072, "c": 0.075}}}, "ground_state": {"method": "r²SCAN+U", "program": "dft", "energy_above_hull_meV_per_atom": 20, "magnetic_order": "ferrimagnetic"}, "notes_on_the_results": {"notes": ["The zone's boundary is listed only where a wave doubles the cell. The softest mode there has 50% of its kinetic energy on Fe, 30% on Ti and 20% on O, and moves the atoms mostly along b.", "The spectrum has no gap wider than 6 cm⁻¹.", "Its d or f orbitals are ordered, and how its modes split depends on which of their states the search found.", "The remaining notes are on the crystal's structure and ground state.", "The crystal's relaxation began in space group R3 with 10 atoms in the primitive cell, and didn't keep that symmetry."]}, "run_times": {"this_property": ["r²SCAN+U single point, 280 runs (spin-polarised): from 27 s (10 atoms, 8×8×8 k-mesh) to 2.5 min (20 atoms, 256 k-points) on 16 vCPUs (AMD EPYC), summing to 6.4 h.", "PBEsol+U single point, 4 runs (10 atoms, spin-polarised): from 9 s (48 k-points, light settings) to 26 s (100 k-points) on 4 vCPUs (AMD EPYC), summing to 65 s.", "PBEsol+U single point (10 atoms, 384 k-points, spin-polarised): 28 s on 16 vCPUs (AMD EPYC).", "PBEsol+U search for the lowest filling of the orbitals, 2 runs (10 atoms, 3×3×3 k-mesh, spin-polarised, light settings): 12 to 22 s each on 4 vCPUs (AMD EPYC).", "PBEsol+U relaxation, 2 runs (10 atoms, spin-polarised): 31 s (448 k-points, 2 steps) and 36 s (210 k-points, 8 steps) on 16 vCPUs (AMD EPYC).", "PBEsol+U single point with band energies, 3 runs (10 atoms, 448 k-points, spin-polarised): from 18 s (bands at 15 k-points) to 32 s (bands at 657 k-points) on 16 vCPUs (AMD EPYC), summing to 75 s.", "PBEsol+U DFPT permittivity and Born charges with their ground state (10 atoms, 6×6×6 k-mesh, 6×6×6 k-mesh for the field's response in a reduced basis, 640-point k-mesh for the sum of the electric susceptibility, spin-polarised): 3.5 min on 16 vCPUs (AMD EPYC).", "phonopy, phonon spectrum and thermal properties from given force constants (10 atoms): 5 s on 4 vCPUs (Intel Xeon).", "phonopy, phonon density of states from given force constants (10 atoms): 3 s on 4 vCPUs (Intel Xeon).", "phonopy, phonon dispersion from given force constants (10 atoms): 2 s on 4 vCPUs (Intel Xeon).", "Together these used 104 vCPU-hours."]}}